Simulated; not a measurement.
{"formula": "Ir2TaAl", "space_group": "P4/mmm", "property": "Mössbauer parameters", "of": {"nucleus": "193Ir"}, "method": {"name": "r²SCAN", "program": "dft", "known_error": "These runs use's own PAW data, which differ from the ground state's."}, "notes": ["Spin–orbit coupling is left out, which can move the gradients at and beside Ir and Ta. In our tests it moved some heavy elements' by next to nothing, and Bi's in Bi₂Se₃ by over half."], "values": {"sites": {"Ir": {"isomer_shift_mm_per_s": 0.43, "quadrupole_splitting_mm_per_s": 0.57, "Vzz_1e21_V_per_m2": 3.67, "asymmetry": 0, "Vzz_axis": "along c"}}}, "structure": {"cell": {"a": 2.895, "c": 6.976}, "sites": [["Ir", "2g", 0, 0, 0.2728], ["Ta", "1c", 0.5, 0.5, 0], ["Al", "1d", 0.5, 0.5, 0.5]], "relaxed_in": "r²SCAN", "starting_structure": "a calculated one from the Alexandria database"}, "ground_state": {"method": "r²SCAN", "program": "dft", "energy_above_hull_meV_per_atom": 0, "magnetic_order": "none"}, "notes_on_the_results": {"notes": ["The parameters are for atoms at rest. Velocities are for the γ ray of 73 keV. The splitting has the sign of eQVzz, for the ground level's tabulated quadrupole moment Q of +751 mb (Stone, IAEA, INDC(NDS)-0833, 2021).", "By Löwdin's projections in the DFT code, Ir's d orbitals hold 8.05 electrons, and dxy + dx²−y² − (dxz + dyz)/2 − dz² is −0.04, with z along the axis of Vzz. These counts move charge from anions to cations, so they compare only between sites with like neighbours, and to about 0.03 electron. A positive imbalance makes Vzz more positive, but uneven p orbitals, which aren't counted, often outweigh it.", "The isomer shift is against Ir metal, from the density at the nucleus by a straight line that is fitted to the measured shifts of 7 sites. So few sites make the known error itself unsure, and five of them are complex ions, which we calculated in salts of our own choice."]}, "run_times": {"this_property": ["r²SCAN single point with electric field gradients (4 atoms, 17,248 k-points): 63 s on 4 vCPUs (Intel Xeon).", "r²SCAN single point with electric field gradients on a coarser k-mesh as a check (4 atoms, 6,400 k-points): 58 s on 4 vCPUs (Intel Xeon).", "r²SCAN single point (4 atoms, 3,584 k-points): 12 s on 4 vCPUs (AMD EPYC).", "Together these used 8.9 vCPU-minutes."]}}